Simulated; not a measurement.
{"formula": "RaMn(PO4)F2", "space_group": "P2_1/c", "property": "electric field gradients and quadrupole couplings", "method": {"name": "r²SCAN+U (U = 1.7 eV on Mn)", "program": "dft", "known_error": "In our tests on 74 crystals, none a known magnet or with a U, 83 quadrupole couplings lay typically 10% from the measured ones, but small ones can be far off, and in four salts with nearly degenerate d orbitals Fe's Mössbauer splittings were mostly 1.6 to 3 times too large."}, "notes": ["The gradients are for atoms at rest. Vzz is the tensor's principal value of largest size. A coupling is the size of eQVzz/h, for the isotope's tabulated quadrupole moment Q (Stone, IAEA, INDC(NDS)-0833, 2021). A site's number counts its element's sites in the structure's order.", "We haven't compared a gradient at Ra with measurement, so the known error doesn't cover it.", "The gradients are those of the magnetic state, whose order, uneven filling of the orbitals or slight distortion can give a site a gradient or an asymmetry that the structure's symmetry forbids. Where it makes a site's atoms differ, the largest is given. An NQR line leaves out the hyperfine field of that order, which would split it.", "The values leave out spin–orbit coupling.", "The remaining notes are on the crystal's structure and ground state.", "Nearly all the compounds of Ra from which the hull is built are copies of like elements' compounds, so a missing competing phase is likelier than usual.", "In our tests on oxides, the gap in r²SCAN with a U missed measured ones by 0.5 eV on average, and was about as often too wide as too narrow.", "r²SCAN+U can choose the wrong magnetic order, or give one to a crystal that really has none."], "caution": "Some of these results are doubtful; see the notes after them.", "structure": {"cell": {"a": 5.2, "b": 13.103, "c": 8.062, "beta": 116.41}, "sites": [["Ra", "4e", 0.1451, 0.2021, 0.6873], ["Mn", "2a", 0, 0, 0], ["Mn", "2d", 0.5, 0, 0.5], ["P", "4e", 0.3704, 0.6064, 0.3028], ["O", "4e", 0.2108, 0.5916, 0.4237], ["O", "4e", 0.2838, 0.7099, 0.2089], ["O", "4e", 0.3011, 0.1082, 0.0628], ["O", "4e", 0.3049, 0.5194, 0.1597], ["F", "4e", 0.1791, 0.5629, 0.7633], ["F", "4e", 0.338, 0.1298, 0.4433]], "relaxed_in": "r²SCAN+U (U = 1.7 eV on Mn)", "starting_structure": "a guess, made by putting other elements into another crystal's structure, with its cell estimated from like compounds, by learned potentials and a fit to DFT's volumes"}, "values": {"sites": {"Ra": {"Vzz_1e21_V_per_m2": 22.1, "asymmetry": 0.96}, "Mn1": {"Vzz_1e21_V_per_m2": -6.57, "asymmetry": 0.43, "Vzz_axis": "towards a neighbouring F", "isotope": "55Mn", "quadrupole_coupling_size_MHz": 52.4, "highest_NQR_line_MHz": 15.2}, "Mn2": {"Vzz_1e21_V_per_m2": -8.38, "asymmetry": 0.24, "Vzz_axis": "towards a neighbouring F", "isotope": "55Mn", "quadrupole_coupling_size_MHz": 66.9, "highest_NQR_line_MHz": 19.8}, "P": {"Vzz_1e21_V_per_m2": -2.27, "asymmetry": 0.46}, "O1": {"Vzz_1e21_V_per_m2": 10.6, "asymmetry": 0.41, "isotope": "17O", "quadrupole_coupling_size_MHz": 6.58, "highest_NQR_line_MHz": 1.91}, "O2": {"Vzz_1e21_V_per_m2": 7.84, "asymmetry": 0.11, "isotope": "17O", "quadrupole_coupling_size_MHz": 4.85, "highest_NQR_line_MHz": 1.45}, "O3": {"Vzz_1e21_V_per_m2": 9.29, "asymmetry": 0.57, "isotope": "17O", "quadrupole_coupling_size_MHz": 5.75, "highest_NQR_line_MHz": 1.63}, "O4": {"Vzz_1e21_V_per_m2": 9.43, "asymmetry": 0.55, "isotope": "17O", "quadrupole_coupling_size_MHz": 5.84, "highest_NQR_line_MHz": 1.66}, "F1": {"Vzz_1e21_V_per_m2": 5.91, "asymmetry": 0.69}, "F2": {"Vzz_1e21_V_per_m2": 10.5, "asymmetry": 0.1}}}, "ground_state": {"method": "r²SCAN+U", "program": "dft", "energy_above_hull_meV_per_atom": 0, "magnetic_order": "antiferromagnetic"}, "notes_on_the_results": {"notes": ["By Löwdin's projections, Mn1's d orbitals hold 4.92 electrons, and dxy + dx²−y² − (dxz + dyz)/2 − dz² is −0.43, with z along the axis of Vzz; Mn2's d orbitals hold 4.90 electrons, and dxy + dx²−y² − (dxz + dyz)/2 − dz² is −0.50, with z along the axis of Vzz. These counts move charge from anions to cations, so they compare only between sites with like neighbours, and to about 0.03 electron. A positive imbalance makes Vzz more positive, but uneven p orbitals, which aren't counted, often outweigh it.", "Where the asymmetry is near 1, Vzz's sign and axis say little.", "The remaining notes are on the crystal's structure and ground state.", "The electrons with a U may settle in several states, and this is the lowest that a search found in this cell."]}, "run_times": {"this_property": ["r²SCAN+U single point with electric field gradients (72 atoms, 54 k-points, spin-polarised): 13 min on 16 vCPUs (Intel Xeon).", "r²SCAN+U single point (72 atoms, 54 k-points, spin-polarised): 18 min on 16 vCPUs (Intel Xeon).", "Together these used 8.3 vCPU-hours."]}}